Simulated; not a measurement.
{"formula": "Zn2P2S6", "space_group": "C2/m", "property": "the gap, split-off energies, and Rashba and valley splittings of an insulator", "method": {"name": "a study of the band edges with spin–orbit coupling, starting from the crystal as relaxed in r²SCAN+rVV10", "program": "dft", "settings": {"functional": "r2SCAN"}, "run_in": "r²SCAN with spin–orbit coupling", "as_run": ["The DFT code calculated the crystal again in r²SCAN with spin–orbit coupling, self-consistently and with no atom moved."], "in_general": "The DFT code finds the band edges self-consistently with spin–orbit coupling, on the ground state's structure. A Rashba or other linear coefficient is half the slope at which the spins' branches part, from where time reversal joins them. In r²SCAN, split-off energies lie typically 5% under the measurements in Carrier and Wei (arXiv:cond-mat/0403409). One giant Rashba splitting matches Sakano's photoemission (arXiv:1205.3005). The gaps are too narrow. The DFT code gives the levels and spins. Our own scripts take their differences and slopes, and take the crystal field out of a split-off energy by Hopfield's model."}, "notes": ["The DFT code calculated the crystal again in r²SCAN with spin–orbit coupling, self-consistently and with no atom moved.", "The crystal has an inversion, which with time reversal keeps every level twofold, so no band's spins are split."], "values": {"band_gap_with_spin–orbit_coupling_in_r²SCAN_in_eV": 2.53, "split-off_energy_of_the_valence_edge_in_r²SCAN_in_eV": null, "spin_splitting_at_the_valence_edge_in_r²SCAN_in_meV": 0, "linear_coefficient_of_the_valence_edge's_spin_splitting_in_r²SCAN_in_eV_Å": 0, "share_of_Rashba's_pattern_in_the_valence_edge's_spins_in_r²SCAN_in_%": 0, "share_of_the_valence_edge's_spins_on_one_axis_in_r²SCAN_in_%": null, "overall_share_of_the_valence_edge's_spins_on_one_axis_in_r²SCAN_in_%": null, "split-off_energy_of_the_conduction_edge_in_r²SCAN_in_eV": null, "spin_splitting_at_the_conduction_edge_in_r²SCAN_in_meV": 0, "linear_coefficient_of_the_conduction_edge's_spin_splitting_in_r²SCAN_in_eV_Å": 0, "share_of_Rashba's_pattern_in_the_conduction_edge's_spins_in_r²SCAN_in_%": 0, "share_of_the_conduction_edge's_spins_on_one_axis_in_r²SCAN_in_%": null, "overall_share_of_the_conduction_edge's_spins_on_one_axis_in_r²SCAN_in_%": null, "valley_splitting_of_the_valence_edge_in_r²SCAN_in_meV": 0}, "structure": {"cell": {"a": 5.946, "b": 10.297, "c": 6.758, "beta": 106.93}, "sites": [["Zn", "4g", 0, 0.1674, 0], ["P", "4i", 0.4434, 0, 0.8303], ["S", "4i", 0.2505, 0, 0.2462], ["S", "8j", 0.2474, 0.3345, 0.2474]], "relaxed_in": "r²SCAN+rVV10", "starting_structure": "a calculated one from the Materials Project"}, "notes_on_the_results": {"notes": ["Band gap with the coupling: 2.53 eV, indirect, from a point near k = (0.33, 1, −0.42) to Γ, against 2.53 eV without it. Here k is in the reciprocal axes of the conventional cell.", "Without the coupling, neither edge is a threefold level that lies clear of the other bands, so no split-off energy is given."]}, "run_times": {"this_calculation": ["r²SCAN single point, 2 runs (10 atoms): 4 s (48 k-points) and 12 s (192 k-points) on 4 vCPUs.", "r²SCAN single point with band energies, 3 runs (10 atoms, 48 k-points): from 10 s (bands at 54 k-points) to 14 s (bands at 119 k-points) on 4 vCPUs, summing to 37 s.", "r²SCAN+SOC single point with band energies (10 atoms, 48 k-points, with a search for the band edges over many further k-points): 9 s on 16 vCPUs (AMD EPYC).", "Together these used 5.9 vCPU-minutes."]}}